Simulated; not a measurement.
{"series": "Ions by the loss of L from MoCl2L2 (L neutral), in the gas", "what_changes": "the ligand L", "about": "These values are gathered from the members' own records, and the series may have further members that aren't given here. A pair of members is compared in the methods that have both. The methods disagree on it if two put it in opposite orders, each by more than any stated margin, and it's otherwise too close to tell if one is within that margin. Signs are counted likewise. A percentage is null where the mean size is within the margin. Agreement between methods doesn't show that they're right.", "quantities": [{"quantity": "the threshold at 0 K of dissociative ionisation, in eV", "methods_and_checks": ["A threshold is the least energy that an electron has to bring for the parts at rest, with no barrier or resonance calculated, and a negative one means that the step gives out energy. Single points in PySCF, in a triple-zeta basis with diffuse functions (quadruple zeta for CCSD(T)), on ωB97X-D3(BJ) structures, with a shared spin–orbit shift and, unless the value is vertical, zero-point energy. A member may never have been made. Each ion has the lowest form that any start reached. Other isomers weren't searched for, and may lie lower. The check that follows covers only the members that are marked as within it. On 16 measured thresholds of dissociative ionisation (of halomethanes, three hydrides and three carbonyls), ωB97M-V is off by a mean of 0.25 eV (2.1%), which passes the limit of 3% that was set beforehand, as do its trends."], "members": [{"member": "e⁻ + MoCl2(CO)2 → MoCl2(CO)⁺ + CO + 2 e⁻ (L = CO, carbonyl)", "ωB97M-V": 9.73, "PBE0-D3(BJ)": 10.11, "r²SCAN-D4": 10.27, "B2GP-PLYP-D3(BJ)": 10.04, "CCSD(T)": 9.87}, {"member": "e⁻ + MoCl2(PMe3)2 → MoCl2(PMe3)⁺ + PMe3 + 2 e⁻ (L = PMe3, trimethylphosphine)", "note": "The methods disagree on the spin of MoCl2(PMe3)2: the triplet is lower in r²SCAN-D4 and B2GP-PLYP-D3(BJ), by up to 0.11 eV. The relaxed MoCl2(PMe3)2 is taken as the quintet in every method.", "ωB97M-V": 8.39, "PBE0-D3(BJ)": 8.35, "r²SCAN-D4": 8.12, "B2GP-PLYP-D3(BJ)": 8.39}, {"member": "e⁻ + MoCl2(NCMe)2 → MoCl2(NCMe)⁺ (rearranged) + MeCN + 2 e⁻ (L = NCMe, acetonitrile)", "note": "MoCl2(NCMe)2 has 1 further Mo–C contact at a bonding distance (1.94 Å). MoCl2(NCMe)⁺ has 1 stretched or broken Mo–C bond (3.23 Å). So this value isn't comparable with an intact ion's. The methods disagree on the spin of MoCl2(NCMe)2: the quintet is lower in ωB97M-V, by up to 0.07 eV. The relaxed MoCl2(NCMe)2 is taken as the singlet in every method.", "ωB97M-V": 8.08, "PBE0-D3(BJ)": 8.19, "r²SCAN-D4": 8.26, "B2GP-PLYP-D3(BJ)": 8.35}], "agreement": {"margin": 0.05, "all methods": {"on_each_member's_sign": {"agree": 3, "disagree": 0}, "on_each_pair's_order": {"agree": 2, "disagree": 1}}, "PBE0-D3(BJ) against ωB97M-V": {"on_each_member's_sign": {"agree": 3, "disagree": 0}, "on_each_pair's_order": {"agree": 3, "disagree": 0}, "mean_difference": 0.15, "mean_absolute_difference_as_percent_of_the_mean_size": 2.0, "mean_absolute_difference_in_changes_between_members_as_percent_of_their_mean_size": 25.5}, "r²SCAN-D4 against ωB97M-V": {"on_each_member's_sign": {"agree": 3, "disagree": 0}, "on_each_pair's_order": {"agree": 2, "disagree": 1}, "mean_difference": 0.15, "mean_absolute_difference_as_percent_of_the_mean_size": 3.8, "mean_absolute_difference_in_changes_between_members_as_percent_of_their_mean_size": 49.1}, "B2GP-PLYP-D3(BJ) against ωB97M-V": {"on_each_member's_sign": {"agree": 3, "disagree": 0}, "on_each_pair's_order": {"agree": 2, "disagree": 0, "too_close_to_tell": 1}, "mean_difference": 0.193, "mean_absolute_difference_as_percent_of_the_mean_size": 2.2, "mean_absolute_difference_in_changes_between_members_as_percent_of_their_mean_size": 18.8}}}, {"quantity": "the threshold at 0 K of dissociative attachment, with the electron on what remains, in eV", "methods_and_checks": ["A threshold is the least energy that an electron has to bring for the parts at rest, with no barrier or resonance calculated, and a negative one means that the step gives out energy. Single points in PySCF, in a triple-zeta basis with diffuse functions (quadruple zeta for CCSD(T)), on ωB97X-D3(BJ) structures, with a shared spin–orbit shift and, unless the value is vertical, zero-point energy. A member may never have been made. Each ion has the lowest form that any start reached. Other isomers weren't searched for, and may lie lower. Thresholds of attachment aren't checked against measurements."], "members": [{"member": "e⁻ + MoCl2(CO)2 → MoCl2(CO)⁻ + CO (L = CO, carbonyl)", "ωB97M-V": -0.84, "PBE0-D3(BJ)": -0.53, "r²SCAN-D4": -0.37, "B2GP-PLYP-D3(BJ)": -0.51, "CCSD(T)": -0.86}, {"member": "e⁻ + MoCl2(PMe3)2 → MoCl2(PMe3)⁻ + PMe3 (L = PMe3, trimethylphosphine)", "note": "The methods disagree on the spin of MoCl2(PMe3)2: the triplet is lower in r²SCAN-D4 and B2GP-PLYP-D3(BJ), by up to 0.11 eV. The relaxed MoCl2(PMe3)2 is taken as the quintet in every method. The methods disagree on the spin of MoCl2(PMe3)⁻: the quartet is lower in B2GP-PLYP-D3(BJ), by up to 0.13 eV. The relaxed MoCl2(PMe3)⁻ is taken as the sextet in every method.", "ωB97M-V": 0.62, "PBE0-D3(BJ)": 0.74, "r²SCAN-D4": 0.56, "B2GP-PLYP-D3(BJ)": 0.82}, {"member": "e⁻ + MoCl2(NCMe)2 → MoCl2(NCMe)⁻ (rearranged) + MeCN (L = NCMe, acetonitrile)", "note": "MoCl2(NCMe)2 has 1 further Mo–C contact at a bonding distance (1.94 Å). MoCl2(NCMe)⁻ has 1 stretched or broken Mo–N bond (3.24 Å), 1 stretched or broken C–C bond (3.23 Å) and 1 new Mo–C contact at a bonding distance (2.10 Å). So this value isn't comparable with an intact ion's. That form came from a start with a ligand already split, which anions with most other ligands didn't have. The methods disagree on the spin of MoCl2(NCMe)2: the quintet is lower in ωB97M-V, by up to 0.07 eV. The relaxed MoCl2(NCMe)2 is taken as the singlet in every method.", "ωB97M-V": -1.76, "PBE0-D3(BJ)": -1.46, "r²SCAN-D4": -1.49, "B2GP-PLYP-D3(BJ)": -1.44}], "agreement": {"margin": 0.05, "all methods": {"on_each_member's_sign": {"agree": 3, "disagree": 0}, "on_each_pair's_order": {"agree": 3, "disagree": 0}}, "PBE0-D3(BJ) against ωB97M-V": {"on_each_member's_sign": {"agree": 3, "disagree": 0}, "on_each_pair's_order": {"agree": 3, "disagree": 0}, "mean_difference": 0.243, "mean_absolute_difference_as_percent_of_the_mean_size": 22.7, "mean_absolute_difference_in_changes_between_members_as_percent_of_their_mean_size": 8.0}, "r²SCAN-D4 against ωB97M-V": {"on_each_member's_sign": {"agree": 3, "disagree": 0}, "on_each_pair's_order": {"agree": 3, "disagree": 0}, "mean_difference": 0.227, "mean_absolute_difference_as_percent_of_the_mean_size": 24.8, "mean_absolute_difference_in_changes_between_members_as_percent_of_their_mean_size": 22.3}, "B2GP-PLYP-D3(BJ) against ωB97M-V": {"on_each_member's_sign": {"agree": 3, "disagree": 0}, "on_each_pair's_order": {"agree": 3, "disagree": 0}, "mean_difference": 0.283, "mean_absolute_difference_as_percent_of_the_mean_size": 26.4, "mean_absolute_difference_in_changes_between_members_as_percent_of_their_mean_size": 5.5}}}]}